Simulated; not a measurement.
{"fragment": "CHOH", "formula": "CH2O", "face": "NiAl(110)", "about": "Part of a network of reactions for the thermal atomic layer deposition of NiAl on itself. The slab was cut from the crystal at rev-vdW-DF2's lattice (a = 2.881 Å), and is 6.2 Å thick, with its lowest 50% of atoms held and Al and Ni outermost. In rev-vdW-DF2 it had the lowest surface energy of 8 endings of 5 low-index faces that aren't polar, each in its smallest cell, at chemical potentials midway between those of the film's equilibria with its two neighbouring solids. In rev-vdW-DF2's tests of this slab with Cl, CO and an adatom, a finer k-mesh than the energies' moved an energy of adsorption by up to 0.02 eV (1.2%), a wider cell (where the site was the same) by 0.01 eV (1.1%), and more held layers by 0.04 eV (2.9%), where the percentages are of those energies' mean size.", "method": "Plane-wave PAW DFT. rev-vdW-DF2 made the structures and vibrations, from starts that learned potentials proposed, and r²SCAN+rVV10, optB88-vdW and RPBE are single points on those structures. optB88-vdW is close kin to rev-vdW-DF2, so their agreement shows little, and RPBE has no dispersion, so it binds large fragments too weakly. A star marks what is adsorbed. Each fragment is alone in its cell on a clean face, where a film that grows is crowded and rough. Energies are electronic, with no zero-point energy unless they say so. The slab is Al32Ni32, with its lowest 32 atoms held, in a cell of 0.94 nm² by 22.5 Å, with a dipole correction. Its k-mesh is 2×2 shifted for structures and 3×3 for energies, which are extrapolated from a Gaussian smearing of 0.2 eV. Each energy had a search for lower electronic states. rev-vdW-DF2's also tested for a magnet, and the other methods have spin only where it found one. Free molecules and solids were relaxed in rev-vdW-DF2 too, in cells and meshes of their own, and each method has one cutoff for them and the slab. Atoms count as bonded within 1.22 times the sum of their covalent radii plus 0.1 Å, and hollows of different stacking aren't told apart. Wavenumbers are with the slab held still, so by the reduced mass the stretch of a bond to one of its atoms is too low, by up to about half where that atom is much the lighter.", "search": "The learned potential PET-MAD relaxed 40 starts, which were made by docking it at random sites. It then tried 16 changes to the lowest. Another learned potential relaxed 96 more starts. DFT relaxed 5 of the proposed structures.", "known_errors": ["Against 9 binding energies of H, O and small molecules on Ru, Rh and Ir, derived from measurements, the mean absolute error was 0.33 eV (29% of the mean size) in rev-vdW-DF2, 0.49 (43%) in r²SCAN+rVV10, 0.33 (29%) in optB88-vdW and 0.29 (25%) in RPBE. In rev-vdW-DF2, all of them were too strong. RPBE's error is mostly that of NH₃ and two alkanes, which it binds too weakly or not at all. In rev-vdW-DF2, 7 differences between them of over 0.2 eV (0.61 on average) were 25% off, and 100% had the right sign. So rev-vdW-DF2 missed our pass mark (0.2 eV and 25%, with differences under 50% off and 85% right in sign). Trends between faces are barely tested. No measured case had a halogen, a precursor or a large ligand, or was on Mo or a compound.", "A random 75 early fragments were searched again, about three times as hard and from another seed. In rev-vdW-DF2 that found a state over 0.1 eV lower (3% of a mean formation energy) in 6 of them, by at most 0.8 eV. The larger ones among them had had about 50 to 65 starts on PET-MAD, where later ones have 112."], "formation_energy_eV": {"reaction": "CH4(g) + H2O(g) → CHOH* + 2 H2(g)", "rev-vdW-DF2": 1.91, "r²SCAN+rVV10": 1.98, "optB88-vdW": 1.85, "RPBE": 2.69, "range": "0.84 eV, 40% of their mean size (0.13 eV without RPBE)", "signs": "agree"}, "in_rev-vdW-DF2": {"bonded": "C to 2 Al and 1 Ni; O to 1 Al", "bonds_to_the_slab_Å": {"C1–Ni(s)": [1.94], "C1–Al(s)": [2.01, 2.55], "O3–Al(s)": [1.93]}, "own_bonds_Å": {"C1–H2": 1.1, "C1–O3": 1.54, "O3–H4": 0.98}, "bader_charge_e": -1.12, "bader_charges_e": {"C1": -0.56, "H2": 0.04, "O3": -1.17, "H4": 0.56}, "work_function_eV": {"clean": 4.89, "with_it": 4.5}, "d_band_centre_of_the_bonded_atoms_when_clean_eV": -1.53, "largest_move_of_a_slab_atom_Å": 0.16, "poses_and_their_eV_above_it_on_the_structures_mesh": [["C to 2 Al and 1 Ni; O to 1 Al", 0.0], ["C to 1 Al and 1 Ni; O to 1 Al", 0.02], ["C to 1 Al and 2 Ni; O to 1 Al", 0.11], ["C to 1 Ni", 0.27], ["C to 1 Ni", 0.45]], "structure_Å": "C1 0.00 0.00 1.41; H2 -0.63 -0.02 2.31; O3 1.34 0.62 1.86; H4 1.88 -0.06 2.30; Al(s) 1.92 0.97 0.05; Al(s) 0.23 -1.50 0.10; Ni(s) -0.72 0.98 -0.10"}, "run_times": ["a search for a fragment's poses with the learned potential PET-MAD (68 atoms): 144 s on 16 vCPUs (AMD EPYC).", "relaxations with a learned potential, and not DFT (68 atoms): 7 s on one shared H100.", "rev-vdW-DF2 relaxation of a slab, 6 runs (64 to 68 atoms): 23 to 116 s each on 16 vCPUs (AMD EPYC).", "rev-vdW-DF2 single point on a slab, with a search for lower electronic states, 4 runs (64 to 68 atoms): 11 to 248 s each on 16 vCPUs (AMD EPYC).", "r²SCAN+rVV10 single point on a slab, with a search for lower electronic states, 2 runs (64 to 68 atoms): 71 to 110 s each on 16 vCPUs (AMD EPYC).", "optB88-vdW single point on a slab, with a search for lower electronic states, 2 runs (64 to 68 atoms): 18 to 39 s each on 16 vCPUs (AMD EPYC).", "RPBE single point on a slab, with a search for lower electronic states, 2 runs (64 to 68 atoms): 17 to 27 s each on 16 vCPUs (AMD EPYC).", "rev-vdW-DF2 force constants of an adsorbate by finite differences in the DFT code (68 atoms): 294 s on 16 vCPUs (AMD EPYC)."]}